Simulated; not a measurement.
{"fragment": "AlH(EtCp)", "formula": "AlC7H10", "abbreviations": {"EtCp": "ethylcyclopentadienyl, C7H9"}, "face": "IrAl(110)", "about": "Part of a network of reactions for the thermal atomic layer deposition of IrAl on itself. The slab was cut from the crystal at rev-vdW-DF2's lattice (a = 3.006 Å), and is 6.5 Å thick, with its lowest 50% of atoms held and Al and Ir outermost. In rev-vdW-DF2 it had the lowest surface energy, by only 1 to 3%, of 8 endings of 5 low-index faces that aren't polar, each in its smallest cell, at chemical potentials midway between those of the film's equilibria with its two neighbouring solids. In rev-vdW-DF2's tests of this slab with Cl, CO and an adatom, a finer k-mesh than the energies' moved an energy of adsorption by up to 0.04 eV (2.2%), a wider cell (where the site was the same) by 0.02 eV (1.0%), and more held layers by 0.08 eV (4.1%), where the percentages are of those energies' mean size.", "method": "Plane-wave PAW DFT. rev-vdW-DF2 made the structures and vibrations, from starts that learned potentials proposed, and r²SCAN+rVV10, optB88-vdW and RPBE are single points on those structures. optB88-vdW is close kin to rev-vdW-DF2, so their agreement shows little, and RPBE has no dispersion, so it binds large fragments too weakly. A star marks what is adsorbed. Each fragment is alone in its cell on a clean face, where a film that grows is crowded and rough. Energies are electronic, with no zero-point energy unless they say so. The slab is Al32Ir32, with its lowest 32 atoms held, in a cell of 1.02 nm² by 22.5 Å, with a dipole correction. Its k-mesh is 2×2 shifted for structures and 3×3 for energies, which are extrapolated from a Gaussian smearing of 0.2 eV. Each energy had a search for lower electronic states. rev-vdW-DF2's also tested for a magnet, and the other methods have spin only where it found one. Free molecules and solids were relaxed in rev-vdW-DF2 too, in cells and meshes of their own, and each method has one cutoff for them and the slab. Atoms count as bonded within 1.22 times the sum of their covalent radii plus 0.1 Å, and hollows of different stacking aren't told apart. Wavenumbers are with the slab held still, so by the reduced mass the stretch of a bond to one of its atoms is too low, by up to about half where that atom is much the lighter.", "search": "The learned potential PET-MAD relaxed 112 starts, which were made by docking it at random sites. It then tried 96 changes to the lowest. Another learned potential relaxed 144 more starts. DFT relaxed 2 of the proposed structures.", "known_errors": ["Against 9 binding energies of H, O and small molecules on Ru, Rh and Ir, derived from measurements, the mean absolute error was 0.33 eV (29% of the mean size) in rev-vdW-DF2, 0.49 (43%) in r²SCAN+rVV10, 0.33 (29%) in optB88-vdW and 0.29 (25%) in RPBE. In rev-vdW-DF2, all of them were too strong. RPBE's error is mostly that of NH₃ and two alkanes, which it binds too weakly or not at all. In rev-vdW-DF2, 7 differences between them of over 0.2 eV (0.61 on average) were 25% off, and 100% had the right sign. So rev-vdW-DF2 missed our pass mark (0.2 eV and 25%, with differences under 50% off and 85% right in sign). Trends between faces are barely tested. No measured case had a halogen, a precursor or a large ligand, or was on Mo or a compound.", "In all 26 whole reactions that were checked against tabulated enthalpies (of metal halides, carbonyls and RuO₄), all four methods put the way from the gaseous precursor to the film too far uphill, by a mean 1.6 to 1.9 eV a molecule (47% to 57% of the mean size). Their spread doesn't show this error, and how it's shared among the steps is unknown.", "A random 75 early fragments were searched again, about three times as hard and from another seed. In rev-vdW-DF2 that found a state over 0.1 eV lower (3% of a mean formation energy) in 6 of them, by at most 0.8 eV. The larger ones among them had had about 50 to 65 starts on PET-MAD, where later ones have 112."], "first_starts_that_became_something_else_on_PET-MAD": {"Al(EtCp)* + H*": 61, "AlH* + (EtCp)*": 1, "Al(cyclo[CH(CH2CH3)CHCHCHCH])*": 1}, "formation_energy_eV": {"reaction": "Al(solid) + 7 CH4(g) → AlH(EtCp)* + 9 H2(g)", "rev-vdW-DF2": 4.2, "r²SCAN+rVV10": 4.66, "optB88-vdW": 4.3, "RPBE": 6.85, "range": "2.65 eV, 53% of their mean size (0.46 eV without RPBE)", "signs": "agree"}, "in_rev-vdW-DF2": {"bonded": "Al to 2 Al and 2 Ir; C to 1 Ir (×4); C to 1 Al", "bonds_to_the_slab_Å": {"Al1–Ir(s)": [2.53, 2.54], "Al1–Al(s)": [2.57, 3.1], "C9–Ir(s)": [2.27], "C10–Ir(s)": [2.22], "C12–Al(s)": [2.25], "C14–Ir(s)": [2.21], "C16–Ir(s)": [2.22]}, "own_bonds_Å": {"C2–C6": 1.53, "C6–C9": 1.52, "C9–C10": 1.45, "Al1–C12": 2.21, "C10–C12": 1.52, "C12–C14": 1.52, "C9–C16": 1.51, "C14–C16": 1.45, "Al1–H18": 1.6}, "bader_charge_e": 0.29, "bader_charges_e": {"Al1": 2.05, "C2": 0.01, "C6": 0.04, "C9": -0.12, "C10": -0.14, "C12": -0.7, "C14": -0.13, "C16": -0.15}, "work_function_eV": {"clean": 5.22, "with_it": 4.38}, "d_band_centre_of_the_bonded_atoms_when_clean_eV": -1.69, "largest_move_of_a_slab_atom_Å": 0.17, "wavenumbers_cm-1": "78 103 136 152 167 188 235 248 271 294 317 354 402 430 441 521 580 613 623 753 765 825 865 881 925 948 964 971 988 1025 1036 1056 1094 1155 1175 1235 1250 1290 1323 1351 1368 1421 1431 1449 1832 2865 2874 2898 2910 2981 3018 3046 3055 3059", "poses_and_their_eV_above_it_on_the_structures_mesh": [["Al to 2 Al and 2 Ir; C to 1 Ir (×4); C to 1 Al", 0.0], ["Al to 2 Al and 2 Ir; C to 1 Ir (×4); C to 1 Al", 0.14]], "structure_Å": "Al1 0.00 0.00 1.79; C2 5.96 -0.71 3.30; H3 6.17 -0.05 2.45; H4 5.29 -0.16 3.97; H5 6.91 -0.87 3.84; C6 5.36 -2.04 2.88; H7 6.13 -2.68 2.40; H8 5.05 -2.60 3.78; C9 4.12 -1.96 1.99; C10 3.23 -0.82 1.96; H11 3.54 0.12 2.43; C12 1.79 -1.26 2.14; H13 1.49 -1.05 3.19; C14 1.86 -2.76 1.95; H15 1.09 -3.39 2.42; C16 3.24 -3.19 1.93; H17 3.57 -4.11 2.42; H18 -0.50 0.34 3.27; Al(s) -2.03 1.46 -0.04; Al(s) 1.45 -1.00 -0.08; Ir(s) 0.59 1.47 -0.20; Ir(s) -1.17 -1.02 -0.20; Ir(s) 4.07 -1.05 -0.08; Ir(s) 2.37 -3.44 -0.10"}, "notes_on_the_results": {"doubts": ["It has a ring that lies on the slab, and holds its Al by only one carbon, so it's well on the way to splitting."]}, "run_times": ["a search for a fragment's poses with the learned potential PET-MAD (82 atoms): 639 s on 16 vCPUs (Intel Xeon).", "relaxations with a learned potential, and not DFT (82 atoms): 16 s on one shared H100.", "rev-vdW-DF2 relaxation of a slab, 3 runs (64 to 82 atoms): 18 to 121 s each on 16 vCPUs (AMD EPYC).", "rev-vdW-DF2 single point on a slab, with a search for lower electronic states, 3 runs (64 to 82 atoms): 18 to 516 s each on 16 vCPUs (AMD EPYC, Intel Xeon).", "r²SCAN+rVV10 single point on a slab, with a search for lower electronic states, 2 runs (64 to 82 atoms): 67 to 373 s each on 16 vCPUs (AMD EPYC, Intel Xeon).", "optB88-vdW single point on a slab, with a search for lower electronic states, 2 runs (64 to 82 atoms): 24 to 30 s each on 16 vCPUs (AMD EPYC).", "RPBE single point on a slab, with a search for lower electronic states, 2 runs (64 to 82 atoms): 18 to 25 s each on 16 vCPUs (AMD EPYC).", "rev-vdW-DF2 force constants of an adsorbate by finite differences in the DFT code, 3 runs (82 atoms): 386 to 1,294 s each on 16 vCPUs (AMD EPYC, Intel Xeon)."]}